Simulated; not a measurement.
{"formula": "BaMnO3", "space_group": "P6_3cm", "property": "refractive index and optical absorption", "method": {"name": "r²SCAN+U by independent particles, moved to HSE06's gap, without excitons, local fields, phonons or spin–orbit coupling", "program": "dft", "known_error": "We have no test on magnets, and in our tests on 54 other crystals with direct gaps over 1.2 eV, it missed the refractive index measured below the gap by 3% on average."}, "notes": ["In a magnet one shift for all transitions is crude, and those within an ion's own shell, which colour many such crystals, are missing.", "The onsets share the error of HSE06's gap. In our tests on 44 magnetic insulators of 3d metals, HSE06 missed the measured gap, mostly an edge of absorption, by 0.7 eV on average, and was usually too wide.", "The remaining notes are on the crystal's structure and ground state.", "In our tests on oxides, the gap in r²SCAN with a U missed measured ones by 0.5 eV on average, and was about as often too wide as too narrow.", "r²SCAN+U can choose the wrong magnetic order, or give one to a crystal that really has none."], "structure": {"cell": {"a": 9.906, "c": 4.868}, "sites": [["Ba", "6c", 0.3338, 0, 0], ["Mn", "2a", 0, 0, 0.1895], ["Mn", "4b", "1/3", "2/3", 0.2933], ["O", "6c", 0.1477, 0, 0.4375], ["O", "12d", 0.1856, 0.5188, 0.5448]], "relaxed_in": "r²SCAN+U (U = 1.7 eV on Mn)", "starting_structure": "a measured one from the Crystallography Open Database"}, "values": {"refractive_index_at_long_wavelengths": 2.16, "electronic_permittivity": 4.66, "refractive_index_at_589_nm": 2.24, "refractive_index_at_589_nm_by_polarisation": {"across c": 2.14, "along c": 2.42}, "birefringence_at_long_wavelengths": 0.235, "birefringence_at_589_nm": 0.279, "abbe_number": 20, "onset_of_direct_absorption_at_1_per_μm_eV": 4.25, "onset_above_band_gap_eV": 0.23, "onset_of_direct_absorption_at_10_per_μm_eV": 4.48, "direct_absorption_at_589_nm_per_μm": 0, "efficiency_of_an_ideal_solar_cell_0.5_μm_thick_by_direct_absorption_percent": 0.0}, "ground_state": {"method": "r²SCAN+U", "program": "dft", "energy_above_hull_meV_per_atom": 0, "magnetic_order": "antiferromagnetic"}, "notes_on_the_results": {"notes": ["Every transition is moved up by 1.14 eV, which makes the least direct gap 4.01 eV, as in HSE06. That is also its band gap.", "The transition across r²SCAN+U's least direct gap, at Γ, is forbidden or nearly so: its Kane energy 2|p|²/m is under 0.01 eV. The first transition at that point whose mean Kane energy is 1 eV or more lies 1.53 eV higher.", "The polarisations' onsets lie close together: their spread, from where one reaches 1 per μm to where all do, is 0.06 eV.", "Up to 11 eV, the mean ε₂, smoothed, has peaks of 7.5 at 5.0 eV, 7.2 at 6.4 eV and 5.2 at 7.3 eV."]}, "run_times": {"this_property": ["HSE06 single point with band energies (30 atoms, 45 k-points, bands at 4 k-points, spin-polarised): 2.8 min on 32 vCPUs (AMD EPYC).", "r²SCAN+U single point with independent-particle optics, 2 runs (30 atoms, 128 k-points, spin-polarised): 2.0 min (1 k-point for the optics, 107 empty bands) and 79 min (149 empty bands) on 16 vCPUs (AMD EPYC).", "Together these used 23 vCPU-hours."]}}